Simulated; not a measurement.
{"material": "amorphous Si₈₅O₉H₆ at 2.171 g/cm³", "nominal_atomic_percent": {"H": 6.0, "O": 9.0, "Si": 85.0}, "how_its_cells_were_made": "Learned potentials (NEPs) cooled 6 melts of about 102 atoms (starting temperature 2600 to 3100 K) at 6.2 to 25 K/ps, at the stated density. Of several coolings of each, the amorphous one of lowest energy was annealed by the learned potential PET-MAD. The amorphous ones were 4 from NEP89 and 2 from the NEP fitted to PBEsol. VASP, in r²SCAN+rVV10 without spin, then relaxed each glass's atoms at 0 K. Springs hindered gas molecules from forming while it was hot, and O from bonding to C or H. The density is an input. So fast a quench leaves far more dangling bonds than a real film has, and the composition may really crystallise or unmix.", "cells": 6, "density": {"method": "It's an input.", "g_per_cm3": 2.17}, "pressure": {"method": "The static pressure at that density, in r²SCAN+rVV10 by our DFT code.", "known_error": "It was within 1.5 GPa of VASP's in 19 films. It depends on the quench, and isn't a prediction of a deposited film's stress.", "gpa": -1.3}, "thermal_conductivity": {"method": "Calculated by the harmonic theory of Allen and Feldman, in r²SCAN+rVV10 without spin, by our plane-wave PAW DFT code. That relaxed each cell's atoms again at its volume, to 0.003 eV/Å, and found its force constants by perturbation theory, at 500 eV and the k-point (¼, ¼, ¼). They were interpolated to 4×4×4 wavevectors, with the long-ranged forces of the Born charges. Those forces are left out in cells 1, 3, 4, 5 and 6, where the filled and empty levels at that k-point, which may be a defect's, lie within 0.5 eV, and the levels there are smeared by 0.05 eV. A mode's diffusivity sums its couplings to the others by the heat flux, and we gave that sum's delta function a Gaussian's standard deviation of 1.1 meV, which is four spacings of the lower half of the modes. The modes have Bose–Einstein statistics, and the structure is frozen at every temperature. Anharmonicity, the long free paths of sound waves, any electrons' heat and a film's interfaces are left out.", "known_error": "It failed its check, and can read far too low. For 17 films of silicon nitride, silicon and carbon at room temperature, it gave a median 0.7 of the measured value, and 0.4 to 1.0 for eight in ten. It told them apart no better than one constant does. Hydrogenated silicon came out at a third of the measured value, and a bulk diamond-like carbon at under a tenth. Three carbon films read 0.8 to 1.5 at room temperature, and 0.4 to 0.9 at 100 K.", "numerical_tests": "In tests on ten networks' cells, more k-points moved the value at 300 K by 1% or less, and the Born charges' forces by up to 3%. Twice the atoms raised silicon's by 11%. VASP's force constants, with our own sum, agreed within about 1% in one cell.", "cautions": ["Some of these results are doubtful; see the notes after them."], "at_300_k_w_per_m_k": 0.65, "its_standard_error_over_the_cells": 0.01, "by_cell_at_300_k_w_per_m_k": {"1": 0.677, "2": 0.646, "3": 0.595, "4": 0.693, "5": 0.633, "6": 0.654}, "thermal_diffusivity_at_300_k_mm2_per_s": 0.398, "by_temperature_w_per_m_k": {"100 K": 0.399, "150 K": 0.519, "200 K": 0.586, "250 K": 0.625, "300 K": 0.65, "400 K": 0.676, "500 K": 0.69, "600 K": 0.698}, "notes_on_the_results": {"cautions": ["In every cell, halving or doubling the Gaussian changes the value at 100 K by 11 to 15%."]}}, "minimum_thermal_conductivity": {"method": "Cahill and Pohl's formula, for comparison, with the speeds of sound from Voigt's averages of VASP's r²SCAN+rVV10 elastic constants. For those a learned potential proposed how the ions follow a strain.", "known_error": "For 17 films, the value at 300 K was a median 0.75 of the measured one, and 0.55 to 1.5 for eight in ten. It told them apart no better than one constant does.", "longitudinal_and_transverse_speeds_km_per_s": [7.2, 4.24], "at_300_k_w_per_m_k": 1.0, "at_high_temperature_w_per_m_k": 1.2}, "thermodynamics": {"method": "Our harmonic sums over the same r²SCAN+rVV10 modes of our DFT code, at constant volume.", "known_error": "They weren't checked against measurements. They leave out anharmonicity, expansion, the glass transition and the configurational entropy.", "heat_capacity_j_per_g_k": {"100 K": 0.305, "150 K": 0.475, "200 K": 0.602, "250 K": 0.69, "300 K": 0.752, "400 K": 0.829, "500 K": 0.873, "600 K": 0.9}, "vibrational_entropy_at_300_k_j_per_k_and_mole_of_atoms": 19.4, "zero_point_energy_mev_per_atom": 70.8}, "vibrations": {"method": "Our sums over the same harmonic r²SCAN+rVV10 modes and Allen–Feldman diffusivities of our DFT code, with the cells pooled. A participation ratio is 1 where all atoms share a mode's energy equally.", "known_error": "They weren't checked against measurements. In four cells of various glasses, VASP's wavenumbers agreed within about 5 cm⁻¹ (root mean square). So small a cell describes the lowest band poorly, and overstates a localised mode's participation ratio.", "columns": ["per cent of the modes", "their mean diffusivity in mm²/s", "per cent of the conductivity at 300 K", "their mean participation ratio at Γ", "per cent of the infrared intensity at Γ, by the Born charges of cell 2"], "by_wavenumber_per_cm": {"0 to 100": [4.9, 1.299, 20.8, 0.44, 0.1], "100 to 200": [25.1, 0.544, 43.0, 0.53, 2.3], "200 to 300": [12.8, 0.483, 18.0, 0.43, 3.5], "300 to 400": [17.1, 0.271, 12.1, 0.41, 5.0], "400 to 500": [23.2, 0.107, 5.7, 0.31, 8.0], "500 to 600": [6.9, 0.022, 0.3, 0.08, 6.2], "600 to 700": [3.3, 0.01, 0.1, 0.03, 10.1], "700 to 800": [1.4, 0.01, 0.0, 0.05, 14.7], "800 to 900": [0.6, 0.003, 0.0, 0.02, 2.2], "900 to 1000": [1.7, 0.007, 0.0, 0.03, 25.5], "1000 to 1100": [0.8, 0.006, 0.0, 0.03, 13.9], "1100 to 1200": [0.3, 0.001, 0.0, 0.02, 0.0], "1400 to 1500": [0.1, 0.0, 0.0, 0.01, 0.0], "1900 to 2000": [0.1, 0.0, 0.0, 0.01, 0.0], "2000 to 2100": [0.6, 0.001, 0.0, 0.01, 1.1], "2100 to 2200": [1.1, 0.0, 0.0, 0.01, 7.4], "2200 to 2300": [0.1, 0.0, 0.0, 0.01, 0.0]}}, "run_times": ["r²SCAN+rVV10 relaxation, perturbation theory and Allen–Feldman sums in our DFT code, 5 runs (101 to 104 atoms): 1,375 to 1,623 s each on 16 vCPUs (AMD EPYC).", "r²SCAN+rVV10 relaxation, perturbation theory with a field and Allen–Feldman sums in our DFT code (105 atoms): 2,095 s on 16 vCPUs (AMD EPYC)."]}